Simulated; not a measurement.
{"formula": "NiAuBi3", "space_group": "C2/m", "property": "electric field gradients and quadrupole couplings", "method": {"name": "r²SCAN", "program": "our DFT code", "known_error": "These runs use's own PAW data, which differ from the ground state's."}, "notes": ["Spin–orbit coupling is left out, which can move the gradients at and beside Au and Bi. In our tests it moved some heavy elements' by next to nothing, and Bi's in Bi₂Se₃ by over half."], "caution": "Some of these results are doubtful; see the notes after them.", "values": {"sites": {"Ni": {"Vzz_1e21_V_per_m2": -0.63, "asymmetry": 0.1, "isotope": "61Ni", "quadrupole_coupling_size_MHz": 2.47, "highest_NQR_line_MHz": 1.24}, "Au": {"Vzz_1e21_V_per_m2": -11.9, "asymmetry": 0.38, "isotope": "197Au", "quadrupole_coupling_size_MHz": 157, "highest_NQR_line_MHz": 80.6}, "Bi1": {"Vzz_1e21_V_per_m2": 27.3, "asymmetry": 0.37, "Vzz_axis": "along b", "isotope": "209Bi", "quadrupole_coupling_size_MHz": 279, "highest_NQR_line_MHz": 45.9}, "Bi2": {"Vzz_1e21_V_per_m2": 39.6, "asymmetry": 0.7, "Vzz_axis": "at 70° to its shortest bond (to Ni)", "isotope": "209Bi", "quadrupole_coupling_size_MHz": 405, "highest_NQR_line_MHz": 64.7}, "Bi3": {"Vzz_1e21_V_per_m2": 8.96, "asymmetry": 0.1, "Vzz_axis": "at 88° to its shortest bond (to Ni)", "isotope": "209Bi", "quadrupole_coupling_size_MHz": 91.4, "highest_NQR_line_MHz": 15.2}}}, "structure": {"cell": {"a": 15.575, "b": 4.083, "c": 7.696, "beta": 92.59}, "sites": [["Ni", "4i", 0.206, 0, 0.0602], ["Au", "4i", 0.4017, 0, 0.4632], ["Bi", "4i", 0.0734, 0, 0.2775], ["Bi", "4i", 0.2448, 0, 0.7158], ["Bi", "4i", 0.3898, 0, 0.0839]], "relaxed_in": "r²SCAN", "starting_structure": "a calculated one from the Alexandria database"}, "ground_state": {"method": "r²SCAN", "program": "our DFT code", "energy_above_hull_meV_per_atom": 30, "magnetic_order": "none"}, "notes_on_the_results": {"notes": ["The gradients are for atoms at rest. Vzz is the tensor's principal value of largest size. A coupling is the size of eQVzz/h, for the isotope's tabulated quadrupole moment Q (Stone, IAEA, INDC(NDS)-0833, 2021, and for Bi arXiv:2503.19488). A site's number counts its element's sites in the structure's order.", "By Löwdin's projections in our DFT code, Bi1's p orbital along the axis of Vzz holds 1.00 electrons, and the two across it 1.11 each on average; Bi2's p orbital along the axis of Vzz holds 0.95 electrons, and the two across it 1.10 each on average; Bi3's p orbital along the axis of Vzz holds 1.06 electrons, and the two across it 1.09 each on average. These counts move charge from anions to cations, so they compare only between sites with like neighbours, and to about 0.03 electron. In our tests an imbalance of under 0.2 electron followed the gradient poorly.", "The gradient at Au is less sure than the known error says. Those of linear gold(I) were 11 to 38% too small, and those of square-planar gold(III) up to 1.9 mm/s off, most of all where the measured one is near zero.", "The gradient at Ni is less sure than the known error says. In our repeats of gradients over 0.3 × 10²¹ V/m² that passed our other checks, our DFT code's and VASP's sizes differed by over a quarter at 17 of 48 sites of Ni, against 4% of the sites of most other elements.", "At Ni and Au, a coarser mesh of k-points may change the gradient by up to a quarter, or by 0.04 × 10²¹ V/m² where it is small.", "The remaining notes are on the crystal's structure and ground state.", "Another structure of this formula, one from Alexandria in space group P2_1/m, lies 9 meV per atom below the crystal."]}, "run_times": {"this_property": ["Our DFT code, r²SCAN single point with electric field gradients (10 atoms, 1,764 k-points): 69 s on 16 vCPUs (Intel Xeon).", "Our DFT code, r²SCAN single point with electric field gradients on a coarser k-mesh as a check (10 atoms, 768 k-points): 2.4 min on 4 vCPUs (Intel Xeon).", "Our DFT code, r²SCAN single point (10 atoms, 384 k-points): 25 s on 16 vCPUs (Intel Xeon).", "Together these used 35 vCPU-minutes."]}}